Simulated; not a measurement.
{"material": "amorphous Si₀.₈Zr₀.₂O₂ on 4H-SiC", "family": "amorphous insulators on GaN and silicon carbide", "design": {"channel": "4H-SiC", "host": "Si", "guest": "Zr", "share": 0.2, "nitrogen": 0}, "what": "one periodic stack of amorphous Si₀.₈Zr₀.₂O₂ and 4H-SiC(0001), with two interfaces", "formula": "Zr7C120H24O82Si148", "method": "Quenched from the melt with the learned potential PET-MAD, and partly relaxed in r²SCAN with the channel's inner planes held. The barriers use this stack's line-up, HSE06 edges for the channel, and dielectric-dependent PBE0 edges for the vibrating glass. The channel is two mirrored halves, whose backs are capped with hydrogen and face each other across a gap.", "check_against_measurements": {"summary": "Barriers for holes were compared with 18 photoemission values from three groups, mostly of simple oxides on GaN. A change of insulator within one group's values was 0.63 eV off, against 1.03 eV for predicting no change, but among the metal oxides alone it was hardly better than predicting no change. Barriers for electrons failed the same check (1.6 eV off, no better than no change), and oxynitrides, the interface's own dipole and the other properties are unchecked.", "properties": {"barrier for holes": {"bar": "missed, with an error in a change of 0.63 eV, where 0.5 was allowed and predicting no change gives 1.03", "least_change_taken_as_resolved": "0.65 eV"}}, "failed": {"barrier for electrons": "an error in a change of 1.63 eV, against a bar of 0.50 and 1.60 for predicting no change"}}, "known_limit": "Against 12 measured cases on GaN and SiC, ten of this method's conduction edges were within about 0.8 eV, as often high as low. MgO's was about 3 eV too low, and that of an oxide of Al and Ti 1.5 eV too high. So a change in the barrier for electrons between insulators was no better than predicting none.", "caveats": ["By our own rule, a cell is partly crystallised if its cations' strongest Bragg peak is over half a perfect crystal's. Glassy ones have 0.15 to 0.4 of it, and some lie between.", "The hybrid's gaps of these glasses can miss those of real films by about 2 eV either way. Silica's is 9.9 eV against a measured 8.9 (Afanas'ev and Stesmans, 2000), and MgO's barriers on GaN are 2.3 eV for holes and 0.1 for electrons, against a measured 1.2 and 2.8 (Supardan and colleagues, 2019)."], "against_photoemission": "This very pair wasn't compared. In the check's SiO₂ on 4H-SiC, the insulator's conduction edge over the channel's valence edge is 0.13 eV above one group's measured value, and the barrier for holes is 0.88 eV above one group's measured value. This design may miss by another amount.", "quench_ps": 13.8, "partly_crystallised": false, "strongest_bragg_peak_of_the_cations": 0.218, "barriers_ev": {"electrons": 2.343, "holes": 3.5}, "r2scan_gap_at_one_k_point_ev": 2.349, "largest_force_left_ev_angstrom": 0.047, "structure_from_learned_potential": {"lattice_angstrom": [[9.228, 5.328, 0.0], [-9.228, 5.328, 0.0], [0.0, 0.0, 46.21]], "sites_fractional": [["Si", 0.0073, 0.5001, 0.5946], ["Si", 0.1731, 0.8372, 0.5936], ["Si", 0.9985, 0.0003, 0.5936], ["Si", 0.1659, 0.3293, 0.5919], ["Si", 0.3324, 0.6657, 0.5937], ["Si", 0.3367, 0.1672, 0.592], ["Si", 0.5023, 0.496, 0.5946], ["Si", 0.6644, 0.836, 0.5953], ["Si", 0.5027, 0.0026, 0.5913], ["Si", 0.668, 0.3331, 0.5925], ["Si", 0.836, 0.6695, 0.5958], ["Si", 0.8348, 0.1669, 0.5919], ["C", 0.1679, 0.6677, 0.5797], ["C", 0.3351, 0.0014, 0.5786], ["C", 0.1671, 0.1636, 0.5792], ["C", 0.3352, 0.4986, 0.5809], ["C", 0.4982, 0.8313, 0.5795], ["C", 0.5023, 0.3339, 0.5782], ["C", 0.6674, 0.6672, 0.5818], ["C", 0.8326, 0.9986, 0.5793], ["C", 0.6709, 0.1693, 0.5787], ["C", 0.8384, 0.5024, 0.5817], ["C", 0.0022, 0.8348, 0.5811], ["C", 0.0018, 0.3341, 0.5787], ["Si", 0.1668, 0.6669, 0.5389], ["Si", 0.3332, 0.0, 0.5383], ["Si", 0.1664, 0.1657, 0.5384], ["Si", 0.334, 0.4999, 0.5391], ["Si", 0.4995, 0.8324, 0.5388], ["Si", 0.5004, 0.3336, 0.5382], ["Si", 0.6667, 0.6667, 0.5398], ["Si", 0.8329, 0.9993, 0.5387], ["Si", 0.6676, 0.1673, 0.5382], ["Si", 0.8346, 0.5008, 0.5395], ["Si", 0.0001, 0.8336, 0.5393], ["Si", 0.0001, 0.3338, 0.5383], ["C", 0.1667, 0.5, 0.525], ["C", 0.3333, 0.8333, 0.525], ["C", 0.1667, 1.0, 0.525], ["C", 0.3333, 0.3333, 0.525], ["C", 0.5, 0.6667, 0.525], ["C", 0.5, 0.1667, 0.525], ["C", 0.6667, 0.5, 0.525], ["C", 0.8333, 0.8333, 0.525], ["C", 0.6667, 1.0, 0.525], ["C", 0.8333, 0.3333, 0.525], ["C", 0.0, 0.6667, 0.525], ["C", 0.0, 0.1667, 0.525], ["Si", 0.1667, 0.5, 0.4841], ["Si", 0.3333, 0.8333, 0.4841], ["Si", 0.1667, 1.0, 0.4841], ["Si", 0.3333, 0.3333, 0.4841], ["Si", 0.5, 0.6667, 0.4841], ["Si", 0.5, 0.1667, 0.4841], ["Si", 0.6667, 0.5, 0.4841], ["Si", 0.8333, 0.8333, 0.4841], ["Si", 0.6667, 1.0, 0.4841], ["Si", 0.8333, 0.3333, 0.4841], ["Si", 0.0, 0.6667, 0.4841], ["Si", 0.0, 0.1667, 0.4841], ["C", 0.1667, 0.6667, 0.4704], ["C", 0.3333, 0.0, 0.4704], ["C", 0.1667, 0.1667, 0.4704], ["C", 0.3333, 0.5, 0.4704], ["C", 0.5, 0.8333, 0.4704], ["C", 0.5, 0.3333, 0.4704], ["C", 0.6667, 0.6667, 0.4704], ["C", 0.8333, 0.0, 0.4704], ["C", 0.6667, 0.1667, 0.4704], ["C", 0.8333, 0.5, 0.4704], ["C", 0.0, 0.8333, 0.4704], ["C", 0.0, 0.3333, 0.4704], ["Si", 0.1667, 0.6667, 0.4296], ["Si", 0.3333, 0.0, 0.4296], ["Si", 0.1667, 0.1667, 0.4296], ["Si", 0.3333, 0.5, 0.4296], ["Si", 0.5, 0.8333, 0.4296], ["Si", 0.5, 0.3333, 0.4296], ["Si", 0.6667, 0.6667, 0.4296], ["Si", 0.8333, 0.0, 0.4296], ["Si", 0.6667, 0.1667, 0.4296], ["Si", 0.8333, 0.5, 0.4296], ["Si", 0.0, 0.8333, 0.4296], ["Si", 0.0, 0.3333, 0.4296], ["C", 1.0, 0.5, 0.4161], ["C", 0.1667, 0.8333, 0.4161], ["C", 0.0, 0.0, 0.4161], ["C", 0.1667, 0.3333, 0.4161], ["C", 0.3333, 0.6667, 0.4161], ["C", 0.3333, 0.1667, 0.4161], ["C", 0.5, 0.5, 0.4161], ["C", 0.6667, 0.8333, 0.4161], ["C", 0.5, 1.0, 0.4161], ["C", 0.6667, 0.3333, 0.4161], ["C", 0.8333, 0.6667, 0.4161], ["C", 0.8333, 0.1667, 0.4161], ["Si", 1.0, 0.5, 0.3751], ["Si", 0.1667, 0.8333, 0.3751], ["Si", 0.0, 0.0, 0.3751], ["Si", 0.1667, 0.3333, 0.3751], ["Si", 0.3333, 0.6667, 0.3751], ["Si", 0.3333, 0.1667, 0.3751], ["Si", 0.5, 0.5, 0.3751], ["Si", 0.6667, 0.8333, 0.3751], ["Si", 0.5, 1.0, 0.3751], ["Si", 0.6667, 0.3333, 0.3751], ["Si", 0.8333, 0.6667, 0.3751], ["Si", 0.8333, 0.1667, 0.3751], ["C", 0.1667, 0.6667, 0.3614], ["C", 0.3333, 0.0, 0.3614], ["C", 0.1667, 0.1667, 0.3614], ["C", 0.3333, 0.5, 0.3614], ["C", 0.5, 0.8333, 0.3614], ["C", 0.5, 0.3333, 0.3614], ["C", 0.6667, 0.6667, 0.3614], ["C", 0.8333, 0.0, 0.3614], ["C", 0.6667, 0.1667, 0.3614], ["C", 0.8333, 0.5, 0.3614], ["C", 0.0, 0.8333, 0.3614], ["C", 0.0, 0.3333, 0.3614], ["H", 0.1667, 0.6667, 0.3383], ["H", 0.3333, 0.0, 0.3383], ["H", 0.1667, 0.1667, 0.3383], ["H", 0.3333, 0.5, 0.3383], ["H", 0.5, 0.8333, 0.3383], ["H", 0.5, 0.3333, 0.3383], ["H", 0.6667, 0.6667, 0.3383], ["H", 0.8333, 0.0, 0.3383], ["H", 0.6667, 0.1667, 0.3383], ["H", 0.8333, 0.5, 0.3383], ["H", 0.0, 0.8333, 0.3383], ["H", 0.0, 0.3333, 0.3383], ["Si", 0.9986, 0.5065, 0.0028], ["Si", 0.1602, 0.8348, 0.0006], ["Si", 0.9991, 0.0029, 0.0017], ["Si", 0.1555, 0.3353, 0.9985], ["Si", 0.3339, 0.6772, 0.9974], ["Si", 0.3337, 0.1757, 0.9998], ["Si", 0.4978, 0.5045, 0.0011], ["Si", 0.6746, 0.8446, 0.9991], ["Si", 0.492, 0.001, 0.9981], ["Si", 0.6606, 0.3378, 0.0003], ["Si", 0.8317, 0.6692, 0.0014], ["Si", 0.829, 0.1776, 0.0025], ["C", 0.1689, 0.673, 0.0142], ["C", 0.3282, 0.0037, 0.0124], ["C", 0.1655, 0.1728, 0.0127], ["C", 0.3275, 0.5045, 0.011], ["C", 0.5023, 0.8389, 0.0119], ["C", 0.4973, 0.3382, 0.0152], ["C", 0.666, 0.673, 0.013], ["C", 0.8347, 0.0096, 0.0142], ["C", 0.657, 0.1678, 0.0132], ["C", 0.8287, 0.5012, 0.0147], ["C", 0.9969, 0.8357, 0.0151], ["C", 0.9981, 0.3398, 0.0152], ["Si", 0.1679, 0.668, 0.0547], ["Si", 0.3326, 0.0007, 0.054], ["Si", 0.1669, 0.1683, 0.0542], ["Si", 0.3316, 0.5008, 0.0536], ["Si", 0.5005, 0.8343, 0.0537], ["Si", 0.4996, 0.3339, 0.0551], ["Si", 0.6667, 0.6679, 0.0544], ["Si", 0.8333, 0.0014, 0.0548], ["Si", 0.6641, 0.1663, 0.0544], ["Si", 0.8321, 0.4998, 0.0551], ["Si", 0.9997, 0.8335, 0.0552], ["Si", 0.0004, 0.3345, 0.0553], ["C", 0.1667, 0.5, 0.068], ["C", 0.3333, 0.8333, 0.068], ["C", 0.1667, 1.0, 0.068], ["C", 0.3333, 0.3333, 0.068], ["C", 0.5, 0.6667, 0.068], ["C", 0.5, 0.1667, 0.068], ["C", 0.6667, 0.5, 0.068], ["C", 0.8333, 0.8333, 0.068], ["C", 0.6667, 1.0, 0.068], ["C", 0.8333, 0.3333, 0.068], ["C", 0.0, 0.6667, 0.068], ["C", 0.0, 0.1667, 0.068], ["Si", 0.1667, 0.5, 0.109], ["Si", 0.3333, 0.8333, 0.109], ["Si", 0.1667, 1.0, 0.109], ["Si", 0.3333, 0.3333, 0.109], ["Si", 0.5, 0.6667, 0.109], ["Si", 0.5, 0.1667, 0.109], ["Si", 0.6667, 0.5, 0.109], ["Si", 0.8333, 0.8333, 0.109], ["Si", 0.6667, 1.0, 0.109], ["Si", 0.8333, 0.3333, 0.109], ["Si", 0.0, 0.6667, 0.109], ["Si", 0.0, 0.1667, 0.109], ["C", 0.1667, 0.6667, 0.1226], ["C", 0.3333, 0.0, 0.1226], ["C", 0.1667, 0.1667, 0.1226], ["C", 0.3333, 0.5, 0.1226], ["C", 0.5, 0.8333, 0.1226], ["C", 0.5, 0.3333, 0.1226], ["C", 0.6667, 0.6667, 0.1226], ["C", 0.8333, 0.0, 0.1226], ["C", 0.6667, 0.1667, 0.1226], ["C", 0.8333, 0.5, 0.1226], ["C", 0.0, 0.8333, 0.1226], ["C", 0.0, 0.3333, 0.1226], ["Si", 0.1667, 0.6667, 0.1635], ["Si", 0.3333, 0.0, 0.1635], ["Si", 0.1667, 0.1667, 0.1635], ["Si", 0.3333, 0.5, 0.1635], ["Si", 0.5, 0.8333, 0.1635], ["Si", 0.5, 0.3333, 0.1635], ["Si", 0.6667, 0.6667, 0.1635], ["Si", 0.8333, 0.0, 0.1635], ["Si", 0.6667, 0.1667, 0.1635], ["Si", 0.8333, 0.5, 0.1635], ["Si", 0.0, 0.8333, 0.1635], ["Si", 0.0, 0.3333, 0.1635], ["C", 1.0, 0.5, 0.177], ["C", 0.1667, 0.8333, 0.177], ["C", 0.0, 0.0, 0.177], ["C", 0.1667, 0.3333, 0.177], ["C", 0.3333, 0.6667, 0.177], ["C", 0.3333, 0.1667, 0.177], ["C", 0.5, 0.5, 0.177], ["C", 0.6667, 0.8333, 0.177], ["C", 0.5, 1.0, 0.177], ["C", 0.6667, 0.3333, 0.177], ["C", 0.8333, 0.6667, 0.177], ["C", 0.8333, 0.1667, 0.177], ["Si", 1.0, 0.5, 0.218], ["Si", 0.1667, 0.8333, 0.218], ["Si", 0.0, 0.0, 0.218], ["Si", 0.1667, 0.3333, 0.218], ["Si", 0.3333, 0.6667, 0.218], ["Si", 0.3333, 0.1667, 0.218], ["Si", 0.5, 0.5, 0.218], ["Si", 0.6667, 0.8333, 0.218], ["Si", 0.5, 1.0, 0.218], ["Si", 0.6667, 0.3333, 0.218], ["Si", 0.8333, 0.6667, 0.218], ["Si", 0.8333, 0.1667, 0.218], ["C", 0.1667, 0.6667, 0.2316], ["C", 0.3333, 0.0, 0.2316], ["C", 0.1667, 0.1667, 0.2316], ["C", 0.3333, 0.5, 0.2316], ["C", 0.5, 0.8333, 0.2316], ["C", 0.5, 0.3333, 0.2316], ["C", 0.6667, 0.6667, 0.2316], ["C", 0.8333, 0.0, 0.2316], ["C", 0.6667, 0.1667, 0.2316], ["C", 0.8333, 0.5, 0.2316], ["C", 0.0, 0.8333, 0.2316], ["C", 0.0, 0.3333, 0.2316], ["H", 0.1667, 0.6667, 0.2548], ["H", 0.3333, 0.0, 0.2548], ["H", 0.1667, 0.1667, 0.2548], ["H", 0.3333, 0.5, 0.2548], ["H", 0.5, 0.8333, 0.2548], ["H", 0.5, 0.3333, 0.2548], ["H", 0.6667, 0.6667, 0.2548], ["H", 0.8333, 0.0, 0.2548], ["H", 0.6667, 0.1667, 0.2548], ["H", 0.8333, 0.5, 0.2548], ["H", 0.0, 0.8333, 0.2548], ["H", 0.0, 0.3333, 0.2548], ["Si", 0.178, 0.569, 0.6517], ["O", 0.105, 0.8985, 0.6766], ["O", 0.0991, 0.8491, 0.8022], ["O", 0.5748, 0.5152, 0.7039], ["Si", 0.4991, 0.3501, 0.9517], ["O", 0.7154, 0.0545, 0.6875], ["O", 0.608, 0.0731, 0.7639], ["Si", 0.0565, 0.7363, 0.8295], ["Si", 0.2191, 0.8538, 0.6636], ["O", 0.6821, 0.0035, 0.827], ["O", 0.9939, 0.9896, 0.9666], ["O", 0.0551, 0.4168, 0.7806], ["O", 0.8534, 0.1693, 0.6275], ["O", 0.3816, 0.9412, 0.6746], ["O", 0.2811, 0.8211, 0.9139], ["O", 0.9591, 0.3673, 0.92], ["Zr", 0.8973, 0.7762, 0.6701], ["O", 0.9025, 0.9675, 0.8438], ["O", 0.8569, 0.7526, 0.7763], ["O", 0.7114, 0.8663, 0.9641], ["O", 0.9093, 0.6985, 0.8475], ["O", 0.6565, 0.8518, 0.6298], ["O", 0.3544, 0.1818, 0.6275], ["O", 0.1895, 0.8477, 0.6285], ["O", 0.7406, 0.9194, 0.7787], ["O", 0.4644, 0.9848, 0.9627], ["Si", 0.7473, 0.1657, 0.8415], ["O", 0.9976, 0.5248, 0.9677], ["Si", 0.5324, 0.5121, 0.8962], ["O", 0.4616, 0.2588, 0.7336], ["O", 0.6745, 0.8531, 0.8723], ["O", 0.7766, 0.8414, 0.6957], ["O", 0.9059, 0.1083, 0.93], ["Si", 0.7723, 0.981, 0.7099], ["Si", 0.6022, 0.9224, 0.7647], ["O", 0.9996, 0.1888, 0.6753], ["Si", 0.5457, 0.273, 0.8314], ["O", 0.8527, 0.4567, 0.876], ["Si", 0.86, 0.9447, 0.9443], ["O", 0.1342, 0.8087, 0.9652], ["O", 0.3166, 0.6544, 0.6293], ["Si", 0.2492, 0.7422, 0.8812], ["O", 0.884, 0.626, 0.6949], ["Si", 0.0305, 0.8311, 0.7689], ["O", 0.6972, 0.581, 0.8855], ["O", 0.127, 0.1651, 0.8859], ["O", 0.6047, 0.1786, 0.848], ["Si", 0.5016, 0.317, 0.6412], ["O", 0.7132, 0.3739, 0.719], ["O", 0.973, 0.627, 0.9193], ["Si", 0.9299, 0.4318, 0.797], ["Si", 0.4164, 0.6204, 0.7684], ["Si", 0.1565, 0.3558, 0.7925], ["O", 0.3829, 0.2134, 0.8424], ["Si", 0.5345, 0.7813, 0.8935], ["O", 0.5433, 0.8854, 0.9201], ["Si", 0.9761, 0.499, 0.9001], ["O", 0.5013, 0.4915, 0.9661], ["O", 0.0345, 0.4974, 0.63], ["O", 0.8308, 0.2131, 0.9683], ["O", 0.6726, 0.7412, 0.8197], ["O", 0.4536, 0.7852, 0.7775], ["Si", 0.7824, 0.5468, 0.8609], ["O", 0.5015, 0.4651, 0.6301], ["Si", 0.9618, 0.2664, 0.9451], ["Si", 0.0925, 0.3311, 0.6967], ["O", 0.0805, 0.9832, 0.7508], ["O", 0.538, 0.2635, 0.7967], ["Si", 0.0708, 0.1301, 0.7432], ["O", 0.6636, 0.4435, 0.8375], ["O", 0.4983, 0.3757, 0.9177], ["O", 0.5152, 0.0173, 0.6255], ["O", 0.4726, 0.7319, 0.6771], ["O", 0.1176, 0.2134, 0.7739], ["Zr", 0.9321, 0.5301, 0.7257], ["O", 0.8512, 0.6682, 0.9661], ["O", 0.8368, 0.1677, 0.8697], ["O", 0.5037, 0.2867, 0.6751], ["O", 0.6394, 0.3431, 0.965], ["O", 0.197, 0.4602, 0.6741], ["O", 0.863, 0.874, 0.9145], ["O", 0.4124, 0.4581, 0.8713], ["O", 0.6487, 0.3282, 0.6277], ["Zr", 0.6135, 0.2591, 0.7592], ["O", 0.8289, 0.4299, 0.7698], ["Zr", 0.9177, 0.041, 0.8844], ["O", 0.0479, 0.7143, 0.7496], ["Si", 0.7308, 0.8897, 0.8382], ["O", 0.159, 0.6818, 0.6722], ["O", 0.1143, 0.323, 0.9633], ["Si", 0.9907, 0.6619, 0.9529], ["O", 0.3411, 0.706, 0.9618], ["O", 0.9912, 0.0191, 0.63], ["O", 0.0052, 0.398, 0.7136], ["O", 0.1352, 0.5713, 0.886], ["O", 0.3596, 0.5901, 0.7358], ["Si", 0.5586, 0.3581, 0.7066], ["Si", 0.7175, 0.7593, 0.7856], ["O", 0.1615, 0.2598, 0.7191], ["Zr", 0.2546, 0.2826, 0.8551], ["O", 0.5204, 0.6434, 0.911], ["Si", 0.4014, 0.8486, 0.9396], ["O", 0.9041, 0.0731, 0.7318], ["O", 0.4012, 0.7533, 0.8725], ["O", 0.186, 0.7951, 0.8543], ["O", 0.3223, 0.4915, 0.7903], ["O", 0.8445, 0.6852, 0.6311], ["O", 0.143, 0.304, 0.627], ["O", 0.0134, 0.5788, 0.8158], ["O", 0.356, 0.2042, 0.9645], ["Si", 0.996, 0.1703, 0.6409], ["O", 0.8386, 0.2927, 0.8176], ["Zr", 0.5561, 0.9292, 0.659], ["Zr", 0.5314, 0.6703, 0.7093], ["O", 0.5806, 0.6375, 0.7668], ["O", 0.6222, 0.882, 0.7307], ["O", 0.1373, 0.3136, 0.826]]}, "structure_after_r2scan": {"lattice_angstrom": [[9.228, 5.328, 0.0], [-9.228, 5.328, 0.0], [0.0, 0.0, 46.21]], "sites_fractional": [["Si", 0.0075, 0.4968, 0.5942], ["Si", 0.1734, 0.8339, 0.5935], ["Si", 0.9992, 0.9976, 0.5927], ["Si", 0.1658, 0.3266, 0.5913], ["Si", 0.3325, 0.6625, 0.5932], ["Si", 0.3363, 0.1643, 0.5916], ["Si", 0.5019, 0.493, 0.5944], ["Si", 0.6653, 0.8328, 0.5945], ["Si", 0.5034, 0.9999, 0.5915], ["Si", 0.668, 0.3306, 0.5922], ["Si", 0.8365, 0.6663, 0.5952], ["Si", 0.8351, 0.1642, 0.5916], ["C", 0.1682, 0.6652, 0.5796], ["C", 0.3354, 0.9987, 0.5788], ["C", 0.1678, 0.1618, 0.5788], ["C", 0.3353, 0.4961, 0.5807], ["C", 0.4985, 0.8289, 0.5794], ["C", 0.5023, 0.3316, 0.5781], ["C", 0.6676, 0.6643, 0.5816], ["C", 0.8328, 0.9962, 0.5789], ["C", 0.6708, 0.1669, 0.5787], ["C", 0.8385, 0.4994, 0.5816], ["C", 0.003, 0.8322, 0.5809], ["C", 0.0016, 0.3315, 0.5784], ["Si", 0.1668, 0.6665, 0.5388], ["Si", 0.3334, 0.9996, 0.5383], ["Si", 0.1667, 0.1654, 0.5383], ["Si", 0.3341, 0.4994, 0.539], ["Si", 0.4994, 0.832, 0.5388], ["Si", 0.5003, 0.3333, 0.5381], ["Si", 0.6666, 0.6661, 0.5396], ["Si", 0.8328, 0.9989, 0.5385], ["Si", 0.6677, 0.167, 0.5382], ["Si", 0.8347, 0.5001, 0.5395], ["Si", 0.0004, 0.8332, 0.5392], ["Si", 1.0, 0.3333, 0.5382], ["C", 0.1667, 0.5, 0.525], ["C", 0.3333, 0.8333, 0.525], ["C", 0.1667, 1.0, 0.525], ["C", 0.3333, 0.3333, 0.525], ["C", 0.5, 0.6667, 0.525], ["C", 0.5, 0.1667, 0.525], ["C", 0.6667, 0.5, 0.525], ["C", 0.8333, 0.8333, 0.525], ["C", 0.6667, 1.0, 0.525], ["C", 0.8333, 0.3333, 0.525], ["C", 0.0, 0.6667, 0.525], ["C", 0.0, 0.1667, 0.525], ["Si", 0.1667, 0.5, 0.4841], ["Si", 0.3333, 0.8333, 0.4841], ["Si", 0.1667, 1.0, 0.4841], ["Si", 0.3333, 0.3333, 0.4841], ["Si", 0.5, 0.6667, 0.4841], ["Si", 0.5, 0.1667, 0.4841], ["Si", 0.6667, 0.5, 0.4841], ["Si", 0.8333, 0.8333, 0.4841], ["Si", 0.6667, 1.0, 0.4841], ["Si", 0.8333, 0.3333, 0.4841], ["Si", 0.0, 0.6667, 0.4841], ["Si", 0.0, 0.1667, 0.4841], ["C", 0.1667, 0.6667, 0.4704], ["C", 0.3333, 0.0, 0.4704], ["C", 0.1667, 0.1667, 0.4704], ["C", 0.3333, 0.5, 0.4704], ["C", 0.5, 0.8333, 0.4704], ["C", 0.5, 0.3333, 0.4704], ["C", 0.6667, 0.6667, 0.4704], ["C", 0.8333, 0.0, 0.4704], ["C", 0.6667, 0.1667, 0.4704], ["C", 0.8333, 0.5, 0.4704], ["C", 0.0, 0.8333, 0.4704], ["C", 0.0, 0.3333, 0.4704], ["Si", 0.1667, 0.6667, 0.4296], ["Si", 0.3333, 0.0, 0.4296], ["Si", 0.1667, 0.1667, 0.4296], ["Si", 0.3333, 0.5, 0.4296], ["Si", 0.5, 0.8333, 0.4296], ["Si", 0.5, 0.3333, 0.4296], ["Si", 0.6667, 0.6667, 0.4296], ["Si", 0.8333, 0.0, 0.4296], ["Si", 0.6667, 0.1667, 0.4296], ["Si", 0.8333, 0.5, 0.4296], ["Si", 0.0, 0.8333, 0.4296], ["Si", 0.0, 0.3333, 0.4296], ["C", 1.0, 0.5, 0.4161], ["C", 0.1667, 0.8333, 0.4161], ["C", 0.0, 0.0, 0.4161], ["C", 0.1667, 0.3333, 0.4161], ["C", 0.3333, 0.6667, 0.4161], ["C", 0.3333, 0.1667, 0.4161], ["C", 0.5, 0.5, 0.4161], ["C", 0.6667, 0.8333, 0.4161], ["C", 0.5, 1.0, 0.4161], ["C", 0.6667, 0.3333, 0.4161], ["C", 0.8333, 0.6667, 0.4161], ["C", 0.8333, 0.1667, 0.4161], ["Si", 1.0, 0.5, 0.3751], ["Si", 0.1667, 0.8333, 0.3751], ["Si", 0.0, 0.0, 0.3751], ["Si", 0.1667, 0.3333, 0.3751], ["Si", 0.3333, 0.6667, 0.3751], ["Si", 0.3333, 0.1667, 0.3751], ["Si", 0.5, 0.5, 0.3751], ["Si", 0.6667, 0.8333, 0.3751], ["Si", 0.5, 1.0, 0.3751], ["Si", 0.6667, 0.3333, 0.3751], ["Si", 0.8333, 0.6667, 0.3751], ["Si", 0.8333, 0.1667, 0.3751], ["C", 0.1667, 0.6667, 0.3614], ["C", 0.3333, 0.0, 0.3614], ["C", 0.1667, 0.1667, 0.3614], ["C", 0.3333, 0.5, 0.3614], ["C", 0.5, 0.8333, 0.3614], ["C", 0.5, 0.3333, 0.3614], ["C", 0.6667, 0.6667, 0.3614], ["C", 0.8333, 0.0, 0.3614], ["C", 0.6667, 0.1667, 0.3614], ["C", 0.8333, 0.5, 0.3614], ["C", 0.0, 0.8333, 0.3614], ["C", 0.0, 0.3333, 0.3614], ["H", 0.1667, 0.6667, 0.3383], ["H", 0.3333, 0.0, 0.3383], ["H", 0.1667, 0.1667, 0.3383], ["H", 0.3333, 0.5, 0.3383], ["H", 0.5, 0.8333, 0.3383], ["H", 0.5, 0.3333, 0.3383], ["H", 0.6667, 0.6667, 0.3383], ["H", 0.8333, 0.0, 0.3383], ["H", 0.6667, 0.1667, 0.3383], ["H", 0.8333, 0.5, 0.3383], ["H", 0.0, 0.8333, 0.3383], ["H", 0.0, 0.3333, 0.3383], ["Si", 0.9984, 0.5033, 0.0026], ["Si", 0.16, 0.8318, 0.0002], ["Si", 0.9991, 0.0, 0.0018], ["Si", 0.1558, 0.3319, 0.9985], ["Si", 0.3338, 0.6738, 0.9974], ["Si", 0.3336, 0.1726, 0.9995], ["Si", 0.4978, 0.5016, 0.0005], ["Si", 0.6739, 0.8412, 0.9993], ["Si", 0.4925, 0.9979, 0.9978], ["Si", 0.6616, 0.3352, 0.0004], ["Si", 0.8319, 0.6664, 0.0011], ["Si", 0.8291, 0.1738, 0.0022], ["C", 0.1688, 0.6704, 0.0139], ["C", 0.3287, 0.0012, 0.0119], ["C", 0.1658, 0.1701, 0.0126], ["C", 0.3279, 0.5019, 0.0107], ["C", 0.5021, 0.8363, 0.0118], ["C", 0.4975, 0.336, 0.015], ["C", 0.6657, 0.67, 0.0128], ["C", 0.8345, 0.0068, 0.0142], ["C", 0.6576, 0.1653, 0.013], ["C", 0.8291, 0.4992, 0.0146], ["C", 0.9972, 0.8333, 0.0149], ["C", 0.998, 0.3371, 0.015], ["Si", 0.1679, 0.6675, 0.0545], ["Si", 0.3325, 0.0001, 0.0538], ["Si", 0.167, 0.1677, 0.0541], ["Si", 0.3316, 0.5002, 0.0534], ["Si", 0.5005, 0.8339, 0.0536], ["Si", 0.4996, 0.3335, 0.0549], ["Si", 0.6667, 0.6672, 0.0542], ["Si", 0.8333, 0.001, 0.0548], ["Si", 0.664, 0.1657, 0.0543], ["Si", 0.832, 0.4994, 0.055], ["Si", 0.9997, 0.833, 0.055], ["Si", 0.0003, 0.3341, 0.0551], ["C", 0.1667, 0.5, 0.068], ["C", 0.3333, 0.8333, 0.068], ["C", 0.1667, 1.0, 0.068], ["C", 0.3333, 0.3333, 0.068], ["C", 0.5, 0.6667, 0.068], ["C", 0.5, 0.1667, 0.068], ["C", 0.6667, 0.5, 0.068], ["C", 0.8333, 0.8333, 0.068], ["C", 0.6667, 1.0, 0.068], ["C", 0.8333, 0.3333, 0.068], ["C", 0.0, 0.6667, 0.068], ["C", 0.0, 0.1667, 0.068], ["Si", 0.1667, 0.5, 0.109], ["Si", 0.3333, 0.8333, 0.109], ["Si", 0.1667, 1.0, 0.109], ["Si", 0.3333, 0.3333, 0.109], ["Si", 0.5, 0.6667, 0.109], ["Si", 0.5, 0.1667, 0.109], ["Si", 0.6667, 0.5, 0.109], ["Si", 0.8333, 0.8333, 0.109], ["Si", 0.6667, 1.0, 0.109], ["Si", 0.8333, 0.3333, 0.109], ["Si", 0.0, 0.6667, 0.109], ["Si", 0.0, 0.1667, 0.109], ["C", 0.1667, 0.6667, 0.1226], ["C", 0.3333, 0.0, 0.1226], ["C", 0.1667, 0.1667, 0.1226], ["C", 0.3333, 0.5, 0.1226], ["C", 0.5, 0.8333, 0.1226], ["C", 0.5, 0.3333, 0.1226], ["C", 0.6667, 0.6667, 0.1226], ["C", 0.8333, 0.0, 0.1226], ["C", 0.6667, 0.1667, 0.1226], ["C", 0.8333, 0.5, 0.1226], ["C", 0.0, 0.8333, 0.1226], ["C", 0.0, 0.3333, 0.1226], ["Si", 0.1667, 0.6667, 0.1635], ["Si", 0.3333, 0.0, 0.1635], ["Si", 0.1667, 0.1667, 0.1635], ["Si", 0.3333, 0.5, 0.1635], ["Si", 0.5, 0.8333, 0.1635], ["Si", 0.5, 0.3333, 0.1635], ["Si", 0.6667, 0.6667, 0.1635], ["Si", 0.8333, 0.0, 0.1635], ["Si", 0.6667, 0.1667, 0.1635], ["Si", 0.8333, 0.5, 0.1635], ["Si", 0.0, 0.8333, 0.1635], ["Si", 0.0, 0.3333, 0.1635], ["C", 1.0, 0.5, 0.177], ["C", 0.1667, 0.8333, 0.177], ["C", 0.0, 0.0, 0.177], ["C", 0.1667, 0.3333, 0.177], ["C", 0.3333, 0.6667, 0.177], ["C", 0.3333, 0.1667, 0.177], ["C", 0.5, 0.5, 0.177], ["C", 0.6667, 0.8333, 0.177], ["C", 0.5, 1.0, 0.177], ["C", 0.6667, 0.3333, 0.177], ["C", 0.8333, 0.6667, 0.177], ["C", 0.8333, 0.1667, 0.177], ["Si", 1.0, 0.5, 0.218], ["Si", 0.1667, 0.8333, 0.218], ["Si", 0.0, 0.0, 0.218], ["Si", 0.1667, 0.3333, 0.218], ["Si", 0.3333, 0.6667, 0.218], ["Si", 0.3333, 0.1667, 0.218], ["Si", 0.5, 0.5, 0.218], ["Si", 0.6667, 0.8333, 0.218], ["Si", 0.5, 1.0, 0.218], ["Si", 0.6667, 0.3333, 0.218], ["Si", 0.8333, 0.6667, 0.218], ["Si", 0.8333, 0.1667, 0.218], ["C", 0.1667, 0.6667, 0.2316], ["C", 0.3333, 0.0, 0.2316], ["C", 0.1667, 0.1667, 0.2316], ["C", 0.3333, 0.5, 0.2316], ["C", 0.5, 0.8333, 0.2316], ["C", 0.5, 0.3333, 0.2316], ["C", 0.6667, 0.6667, 0.2316], ["C", 0.8333, 0.0, 0.2316], ["C", 0.6667, 0.1667, 0.2316], ["C", 0.8333, 0.5, 0.2316], ["C", 0.0, 0.8333, 0.2316], ["C", 0.0, 0.3333, 0.2316], ["H", 0.1667, 0.6667, 0.2548], ["H", 0.3333, 0.0, 0.2548], ["H", 0.1667, 0.1667, 0.2548], ["H", 0.3333, 0.5, 0.2548], ["H", 0.5, 0.8333, 0.2548], ["H", 0.5, 0.3333, 0.2548], ["H", 0.6667, 0.6667, 0.2548], ["H", 0.8333, 0.0, 0.2548], ["H", 0.6667, 0.1667, 0.2548], ["H", 0.8333, 0.5, 0.2548], ["H", 0.0, 0.8333, 0.2548], ["H", 0.0, 0.3333, 0.2548], ["Si", 0.1795, 0.5591, 0.6511], ["O", 0.1045, 0.8849, 0.6769], ["O", 0.1035, 0.8284, 0.8007], ["O", 0.588, 0.5045, 0.705], ["Si", 0.5008, 0.345, 0.9517], ["O", 0.7187, 0.036, 0.6872], ["O", 0.6152, 0.0546, 0.763], ["Si", 0.0611, 0.7152, 0.8279], ["Si", 0.2205, 0.8433, 0.6635], ["O", 0.6972, 0.9881, 0.8262], ["O", 0.9941, 0.9854, 0.9667], ["O", 0.0534, 0.384, 0.7802], ["O", 0.8543, 0.1647, 0.6272], ["O", 0.3833, 0.9289, 0.6745], ["O", 0.2868, 0.8149, 0.9131], ["O", 0.9627, 0.358, 0.9198], ["Zr", 0.898, 0.7563, 0.6701], ["O", 0.9109, 0.9465, 0.845], ["O", 0.8609, 0.7326, 0.775], ["O", 0.7105, 0.8614, 0.9642], ["O", 0.9097, 0.6727, 0.8446], ["O", 0.658, 0.8453, 0.6293], ["O", 0.3537, 0.1775, 0.6271], ["O", 0.1907, 0.8406, 0.6285], ["O", 0.7459, 0.8991, 0.7777], ["O", 0.4671, 0.9788, 0.9621], ["Si", 0.7553, 0.1471, 0.8416], ["O", 0.9965, 0.5192, 0.9674], ["Si", 0.5363, 0.4993, 0.8952], ["O", 0.4661, 0.2429, 0.7334], ["O", 0.6772, 0.839, 0.8723], ["O", 0.7775, 0.8212, 0.6954], ["O", 0.9072, 0.0992, 0.9296], ["Si", 0.7749, 0.9615, 0.7094], ["Si", 0.6069, 0.9027, 0.7643], ["O", 0.0017, 0.1786, 0.6745], ["Si", 0.5485, 0.246, 0.8317], ["O", 0.8556, 0.4422, 0.8763], ["Si", 0.8592, 0.9369, 0.9449], ["O", 0.1337, 0.8037, 0.9647], ["O", 0.3182, 0.649, 0.6291], ["Si", 0.2534, 0.7324, 0.8809], ["O", 0.8877, 0.6025, 0.6935], ["Si", 0.0345, 0.811, 0.7676], ["O", 0.7004, 0.5704, 0.8836], ["O", 0.134, 0.1464, 0.8866], ["O", 0.6094, 0.1534, 0.8484], ["Si", 0.5002, 0.3118, 0.6409], ["O", 0.7156, 0.3521, 0.7182], ["O", 0.9755, 0.6201, 0.919], ["Si", 0.9349, 0.41, 0.7964], ["Si", 0.4214, 0.6001, 0.7682], ["Si", 0.1614, 0.3307, 0.7918], ["O", 0.3855, 0.1857, 0.8429], ["Si", 0.5364, 0.7688, 0.8933], ["O", 0.5454, 0.8727, 0.9197], ["Si", 0.9797, 0.4909, 0.9006], ["O", 0.5016, 0.4865, 0.9655], ["O", 0.0365, 0.4918, 0.6295], ["O", 0.8304, 0.2041, 0.9677], ["O", 0.6824, 0.725, 0.8197], ["O", 0.459, 0.7654, 0.7771], ["Si", 0.7836, 0.5274, 0.8601], ["O", 0.4999, 0.4602, 0.6299], ["Si", 0.9627, 0.2568, 0.9451], ["Si", 0.0981, 0.317, 0.6959], ["O", 0.085, 0.9619, 0.749], ["O", 0.5408, 0.235, 0.797], ["Si", 0.0775, 0.1104, 0.7415], ["O", 0.6632, 0.4174, 0.8377], ["O", 0.5047, 0.3666, 0.9173], ["O", 0.5182, 0.0116, 0.6257], ["O", 0.477, 0.718, 0.6762], ["O", 0.13, 0.1939, 0.7721], ["Zr", 0.9341, 0.5095, 0.7248], ["O", 0.8513, 0.6636, 0.9656], ["O", 0.8476, 0.1523, 0.8695], ["O", 0.5012, 0.2789, 0.6749], ["O", 0.6411, 0.3389, 0.9649], ["O", 0.1994, 0.4501, 0.6737], ["O", 0.8624, 0.8613, 0.9156], ["O", 0.4181, 0.4408, 0.8698], ["O", 0.6477, 0.3248, 0.6274], ["Zr", 0.6165, 0.2391, 0.759], ["O", 0.8326, 0.4088, 0.7695], ["Zr", 0.925, 0.0249, 0.885], ["O", 0.0515, 0.694, 0.7483], ["Si", 0.74, 0.872, 0.8386], ["O", 0.1616, 0.6714, 0.6719], ["O", 0.1147, 0.3157, 0.9632], ["Si", 0.9905, 0.6564, 0.9527], ["O", 0.3423, 0.6998, 0.9616], ["O", 0.9933, 0.0152, 0.6289], ["O", 0.0098, 0.3791, 0.7138], ["O", 0.1383, 0.5622, 0.8862], ["O", 0.3654, 0.5711, 0.7355], ["Si", 0.5632, 0.3434, 0.7065], ["Si", 0.723, 0.74, 0.7854], ["O", 0.1667, 0.2408, 0.7174], ["Zr", 0.2605, 0.2595, 0.8552], ["O", 0.5203, 0.6282, 0.9098], ["Si", 0.405, 0.8417, 0.9394], ["O", 0.9097, 0.0534, 0.7308], ["O", 0.4043, 0.7415, 0.8719], ["O", 0.1884, 0.779, 0.8532], ["O", 0.324, 0.471, 0.7898], ["O", 0.8458, 0.6779, 0.6305], ["O", 0.1424, 0.2998, 0.6264], ["O", 0.0262, 0.5604, 0.8141], ["O", 0.3565, 0.2003, 0.9641], ["Si", 0.9965, 0.1639, 0.64], ["O", 0.8422, 0.2761, 0.818], ["Zr", 0.5575, 0.9173, 0.6583], ["Zr", 0.5328, 0.6531, 0.7081], ["O", 0.5844, 0.6156, 0.7675], ["O", 0.6249, 0.8623, 0.7302], ["O", 0.1425, 0.2835, 0.8251]]}, "definitions": "The barrier for holes is the channel's valence edge less the insulator's, and that for electrons is the insulator's conduction edge less the channel's. By our own rule, the glass's valence edge passes over one filled level for every 20 anions, which in oxides usually puts it 0.2 to 0.7 eV under the highest, and with nitrogen can put it further. Its conduction edge passes over up to as many empty levels that are spread over fewer than ten atoms.", "run_times": ["r²SCAN and HSE06 on the channel's crystal (8 atoms): 8 s on 16 vCPUs (Intel Xeon).", "melt, quench and vibrations of the glass with PET-MAD, 6 runs (105 atoms): 2,096 to 2,919 s each on 4 vCPUs (AMD EPYC).", "r²SCAN relaxation of the glass in the DFT code, 6 runs (105 atoms): 147 to 298 s each on 16 vCPUs (AMD EPYC, Intel Xeon).", "levels of the glass in the DFT code, once with HSE06 and twice with dielectric-dependent PBE0, 6 runs (105 atoms): 172 to 448 s each on 16 vCPUs (AMD EPYC, Intel Xeon).", "melt and quench of the insulator on the channel with PET-MAD, 10 runs (285 atoms): 717 to 1,153 s each on 16 vCPUs (AMD EPYC, Intel Xeon).", "r²SCAN relaxation of the stack in the DFT code, 10 runs (381 atoms): 196 to 439 s each on 16 vCPUs (Intel Xeon)."]}